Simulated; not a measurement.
{"formula": "Pd3AgAu", "space_group": "C2/m", "property": "electric field gradients and quadrupole couplings", "method": {"name": "r²SCAN", "program": "our DFT code", "known_error": "These runs use our DFT code's usual PAW data, as the ground state did."}, "notes": ["The gradients are for atoms at rest. Vzz is the tensor's principal value of largest size. A coupling is the size of eQVzz/h, for the isotope's tabulated quadrupole moment Q (Stone, IAEA, INDC(NDS)-0833, 2021). A site's number counts its element's sites in the structure's order.", "Spin–orbit coupling is left out, which can move the gradients at and beside Au. In our tests it moved some heavy elements' by next to nothing, and Bi's in Bi₂Se₃ by over half.", "The gradients are those of the magnetic state, whose order, uneven filling of the orbitals or slight distortion can give a site a gradient or an asymmetry that the structure's symmetry forbids. Where it makes a site's atoms differ, the largest is given. An NQR line leaves out the hyperfine field of that order, which would split it."], "caution": "Some of these results are doubtful; see the notes after them.", "values": {"sites": {"Pd1": {"Vzz_1e21_V_per_m2": -0.28, "asymmetry": 0.83, "isotope": "105Pd", "quadrupole_coupling_size_MHz": 4.42, "highest_NQR_line_MHz": 1.2}, "Pd2": {"Vzz_1e21_V_per_m2": -1.83, "asymmetry": 0.3, "isotope": "105Pd", "quadrupole_coupling_size_MHz": 29.2, "highest_NQR_line_MHz": 8.61}, "Pd3": {"Vzz_1e21_V_per_m2": -1.2, "asymmetry": 0.18, "isotope": "105Pd", "quadrupole_coupling_size_MHz": 19.1, "highest_NQR_line_MHz": 5.68}, "Ag": {"Vzz_1e21_V_per_m2": -1.14, "asymmetry": 0.36}, "Au": {"Vzz_1e21_V_per_m2": -2.76, "asymmetry": 0.5, "Vzz_axis": "at 17° to its shortest bond (to Pd)", "isotope": "197Au", "quadrupole_coupling_size_MHz": 36.4, "highest_NQR_line_MHz": 19.0}}}, "structure": {"cell": {"a": 14.44, "b": 3.97, "c": 5.645, "beta": 101.51}, "sites": [["Pd", "4i", 0.0008, 0, 0.2549], ["Pd", "4i", 0.2002, 0, 0.3563], ["Pd", "4i", 0.4009, 0, 0.4506], ["Ag", "4i", 0.1991, 0, 0.8471], ["Au", "4i", 0.4001, 0, 0.9464]], "relaxed_in": "r²SCAN", "starting_structure": "a calculated one from the Alexandria database"}, "ground_state": {"method": "r²SCAN", "program": "our DFT code", "energy_above_hull_meV_per_atom": 14, "magnetic_order": "ferromagnetic", "kind_of_order_is_decided_in_this_method": false}, "notes_on_the_results": {"notes": ["By Löwdin's projections in our DFT code, Au's d orbitals hold 9.74 electrons, and dxy + dx²−y² − (dxz + dyz)/2 − dz² is +0.01, with z along the axis of Vzz. These counts move charge from anions to cations, so they compare only between sites with like neighbours, and to about 0.03 electron. A positive imbalance makes Vzz more positive, but uneven p orbitals, which aren't counted, often outweigh it.", "The gradient at Pd1, Pd2 and Pd3 is what is left of large parts that cancel. In our repeats of gradients over 0.3 × 10²¹ V/m² that passed our other checks, our DFT code's and VASP's sizes differed by over a quarter at 3 of 36 sites of Pd.", "The gradient at Au is less sure than the known error says. Those of linear gold(I) were 11 to 38% too small, and those of square-planar gold(III) up to 1.9 mm/s off, most of all where the measured one is near zero.", "At Pd1, Pd2, Pd3 and Ag, a coarser mesh of k-points may change the gradient by up to a quarter, or by 0.04 × 10²¹ V/m² where it is small.", "Where the asymmetry is near 1, Vzz's sign and axis say little.", "The remaining notes are on the crystal's structure and ground state.", "The magnetic order is undecided, since the lowest states are too close to rank with confidence. DFT often gives a metal weak moments that the real one lacks, so this one's may not be real.", "We don't give the band gap with spin–orbit coupling, which is in doubt."]}, "run_times": {"this_property": ["Our DFT code, r²SCAN single point with electric field gradients (10 atoms, 2,880 k-points, spin-polarised): 3.2 min on 16 vCPUs (Intel Xeon).", "Our DFT code, r²SCAN single point with electric field gradients on a coarser k-mesh as a check (10 atoms, 1,375 k-points, spin-polarised): 2.6 min on 16 vCPUs (Intel Xeon).", "Our DFT code, r²SCAN single point (10 atoms, 588 k-points, spin-polarised): 81 s on 16 vCPUs (AMD EPYC).", "Together these used 1.9 vCPU-hours."]}}